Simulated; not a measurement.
{"formula": "Sr3TeS2", "space_group": "Immm", "property": "point defect", "of": {"defect": "F on Te's site"}, "method": {"name": "HSE06 supercell at one k-point, with the atoms held where r²SCAN+rVV10 left them after a search in PBEsol, and corrected for its size", "program": "VASP 6.6.1, with our DFT code for the band gap and the permittivities, and pydefect 0.10.1 for the correction"}, "notes": ["Charges from +1 to −1 were calculated, in a supercell of 48 atoms whose images lie 10.8 Å apart. There, at one mean-value k-point, away from Γ, VASP relaxed eleven defect structures with PBEsol, and then, with r²SCAN+rVV10, the best at each charge that the defect held. A relaxation stops, often at its first step in the second functional, once it is predicted to gain under 4 meV more in the first or 8 meV in the second, and that gain is counted. One that runs out of steps may have up to 50 meV left. The size correction (after Kumagai and Oba) uses a static permittivity of 10.6 to 14.2 by axis.", "Only the nearest neighbours are listed, so longer bonds may be left out.", "The remaining notes are on the crystal's structure and ground state.", "The gap in r²SCAN+rVV10 is typically 20 to 30% too narrow, by our tests.", "With spin–orbit coupling a gap in r²SCAN+rVV10 is usually too narrow, so it needn't be nearer the real one than the gap without."], "caution": "Some of these results are doubtful; see the notes after them.", "structure": {"cell": {"a": 4.384, "b": 6.296, "c": 13.246}, "sites": [["Sr", "2a", 0, 0, 0], ["Sr", "4i", 0, 0, 0.3176], ["Te", "2d", 0.5, 0, 0.5], ["S", "4j", 0.5, 0, 0.165]], "relaxed_in": "r²SCAN+rVV10", "starting_structure": "a calculated one from the Alexandria database"}, "values": {"host_band_gap_eV": 2.65, "stable_charges": [1, 0], "transition_levels": [{"charges": "+1/0", "above_valence_band_eV": 2.4, "below_conduction_band_eV": 0.24}]}, "ground_state": {"method": "r²SCAN+rVV10", "program": "our DFT code", "energy_above_hull_meV_per_atom": 55, "magnetic_order": "none"}, "notes_on_the_results": {"notes": ["VASP then ran HSE06 on two of the defect's structures and on the perfect cell, with the atoms held. Those are the states that were stable in r²SCAN or might become so, and the hybrid hasn't tested any other charge. The valence-band top is the perfect cell's highest level, moved by r²SCAN's step from its k-point to the true top, and the gap of 2.6 eV is HSE06's by our DFT code. These values leave out spin–orbit coupling, which narrows the ground state's gap by 0.10 eV.", "As the Fermi level rises through the gap, the defect's charge goes from +1 to 0. (+1/0) lies 2.40 eV above the valence-band top and 0.24 eV below the conduction-band bottom. No negative state was found to be stable in the gap.", "Counting from the valence-band top, the study from r²SCAN+rVV10's energies, in the same gap, has (+1/0) at 2.25 eV.", "At a charge of +1, it has 3 Sr at 2.54 Å, where Te had 6 Sr at 3.15 to 3.26 Å (of which 3 Sr are now 3.78 to 4.13 Å away), and lies 1.0 Å off the site. At a charge of 0, with one unpaired electron and 62% of the atoms' spin on three Sr and one F, it has 3 Sr at 2.43 Å, where Te had 6 Sr at 3.15 to 3.26 Å (of which 3 Sr are now 4.07 to 4.36 Å away), and lies 1.5 Å off the site.", "At a charge of −1 the extra electrons spread widely from each of the search's usual starting structures that settled in PBEsol, whose conduction band lies too low. So four distorted starting structures were relaxed again at a k-point where that band lies 0.73 eV higher. None gave a settled structure with those electrons localised in the gap. A DX centre isn't ruled out.", "HSE06 often makes so wide a gap too narrow, by a few tenths of an eV or, in the widest, by over 2 eV, so levels may lie further from one edge or both than is given, and one just inside the true gap may be missed."], "on_the_method": {"known_error": "Twenty donors' levels were 0.13 eV from measured ones on average, but the eight deeper than 0.1 eV were 0.3 off and the worst 1.2."}}, "run_times": {"this_property": ["Our DFT code, r²SCAN single point, 2 runs (6 atoms): 6 s (48 k-points) and 10 s (192 k-points) on 4 vCPUs (AMD EPYC).", "Our DFT code, r²SCAN single point with band energies, 3 runs (6 atoms): from 8 s (48 k-points, bands at 24 k-points) to 13 s (48 k-points, bands at 78 k-points) on 4 vCPUs, summing to 31 s.", "Our DFT code, HSE06 single point with band energies (6 atoms, 48 k-points, bands at 2 k-points): 45 s on 16 vCPUs (Intel Xeon).", "Our DFT code, r²SCAN DFPT Γ-point phonons, permittivity and Born charges with their ground state (6 atoms, 72 k-points, further k-points of its own for the field's response): 37 s on 16 vCPUs (Intel Xeon).", "pydefect, finite-size charge corrections, 10 runs: 2 to 3 s each on 4 vCPUs, summing to 22 s.", "Its runs, timed or not, include those on the perfect crystal, and the semilocal search for the defect's structures."]}}